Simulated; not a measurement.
{"formula": "BiO2", "space_group": "I4/m", "property": "relaxed structure and formation energy", "method": {"name": "r²SCAN", "program": "dft", "known_error": "On oxides and halides in our tests, it missed measured formation enthalpies by 0.07 eV per atom and volumes by 1% on average. Its competing phases and elements may have used any of our builds. Put on one zero, their energies agreed within 0.13 meV per atom in nine of ten, but about one magnetic run in fifty ended in another state."}, "notes": ["A learned potential took the relaxation's first steps, and DFT finished it. No distortion of lower symmetry was looked for, except any that an order of spins or orbitals brings, so the crystal may be unstable against one.", "The values with spin–orbit coupling rest on a further run, with no atom moved. All the others leave it out. In our tests on four compounds of Pb, formation energies lay 0.12 eV per atom below measured enthalpies on average without the coupling, and 0.03 below with it.", "The hull is built from a list of measured and predicted phases of these elements, in the same method. Most of those were relaxed by a learned potential and then loosely by DFT, which in a few left the potential's cell as it was.", "Without spin–orbit coupling, which lowers free atoms of Tl, Pb, Bi and Po, the cohesive energy is too high.", "The states at the Fermi level are averaged over about 0.1 eV.", "A label such as O1 counts that element's sites, in the structure's order.", "The formation energy is relative to rhombohedral Bi and O₂ molecules."], "caution": "Some of these results are doubtful; see the notes after them.", "structure": {"cell": {"a": 11.593, "c": 3.546}, "sites": [["Bi", "8h", 0.1571, 0.3448, 0], ["O", "8h", 0.0319, 0.665, 0], ["O", "8h", 0.2729, 0.6623, 0]], "relaxed_in": "r²SCAN", "before_relaxation": {"source": "a calculated one from the Materials Project", "space_group": "I4/m", "cell": {"a": 11.709, "c": 3.572}, "sites": [["Bi", "8h", 0.1506, 0.3374, 0], ["O", "8h", 0.0399, 0.6651, 0], ["O", "8h", 0.2819, 0.6621, 0]]}}, "values": {"formation_energy_eV_per_atom": -0.902, "energy_above_hull_meV_per_atom": 198, "cohesive_energy_eV_per_atom": 3.56, "band_gap_eV": 0.0, "states_at_fermi_level_per_eV_per_atom": 0.42, "unenhanced_sommerfeld_coefficient_mJ_per_K2_per_mol_of_atoms": 0.99, "density_g_per_cm3": 6.72, "volume_Å3_per_atom": 19.86, "magnetic_order": "none", "formation_energy_with_spin_orbit_eV_per_atom": -0.74, "band_gap_with_spin_orbit_eV": 0.0, "states_at_fermi_level_with_spin_orbit_per_eV_per_atom": 0.42, "dimensions_of_bonding": 3, "is_polar": false, "nearest_neighbours_Å": {"Bi–O": 2.19}, "neighbours": {"Bi": "6 O at 2.19 to 2.28 Å [BiO₆ octahedron, angles 75 to 105°]", "O1": "3 Bi (1 at 2.19 and 2 at 2.28 Å)", "O2": "3 Bi (2 at 2.24 and 1 at 2.25 Å)"}, "shortest_distances_of_other_pairs_Å": {"Bi–Bi": 3.55}, "lowest_mixture_of_other_formulas": [{"formula": "Bi4O7", "space_group": "P-1", "share_of_atoms": 0.917, "formation_energy_eV_per_atom": -1.197, "structure_is_from": "the Materials Project"}, {"formula": "O2", "space_group": "C2/m", "share_of_atoms": 0.083, "formation_energy_eV_per_atom": -0.028, "structure_is_from": "the Materials Project"}], "energy_above_that_mixture_meV_per_atom": 198}, "measured": ["Measured on Bi2O4 (monoclinic, C2/c): optical gap 2.0 eV (powder, UV-Vis diffuse reflectance).", "Measured on BiO2 (C2/c): optical gap 2.0 eV (at an unstated temperature).", "Measured on BiO2 (P21/m): volume 23.80 Å³/atom (298 K, diffraction)."], "notes_on_the_results": {"notes": ["Through its 6 O, Bi shares edges with 4 Bi, and corners with 4 Bi (Bi–O–Bi 129°).", "Another structure of this formula, a measured one (COD 9009765) in space group C2/c, lies 198 meV per atom below the crystal. That structure has a formation energy of −1.100 eV per atom and 14.2 Å³ per atom, and is listed with 12 atoms in its primitive cell. On its own mesh of k-points, that structure's gap is 1.7 eV in r²SCAN.", "No moments survive from a start with parallel spins.", "By the formula's charges, its Bi has a partly filled s shell, so in the real crystal those ions may split into two valences and open a gap. In our tests BaBiO₃, SrBiO₃ and BiO₂ were metals with one Bi site, but had gaps in lower forms with two."]}, "run_times": {"relaxation_and_ground_state": ["The learned potential PET-MAD, first guess at the structure, which DFT may not use (12 atoms): 11 s on 4 vCPUs (AMD EPYC).", "r²SCAN single point, 3 runs (12 atoms): from 7 s (81 k-points, light settings) to 15 s (40 k-points, spin-polarised) on 4 vCPUs (AMD EPYC), summing to 32 s.", "r²SCAN single point (12 atoms, 375 k-points): 10 s on 16 vCPUs (AMD EPYC).", "r²SCAN relaxation (12 atoms, 192 k-points, 5 steps): 10 s on 16 vCPUs (AMD EPYC).", "r²SCAN single point with band energies (12 atoms, 192 k-points, bands at 168 k-points): 11 s on 16 vCPUs (AMD EPYC).", "r²SCAN single point with density of states (12 atoms, 81 k-points, 648-point k-mesh for the density of states): 10 s on 16 vCPUs (AMD EPYC).", "r²SCAN+SOC single point with density of states (12 atoms, 81 k-points, 648-point k-mesh for the density of states): 18 s on 16 vCPUs (AMD EPYC).", "Together these used 19 vCPU-minutes."]}}